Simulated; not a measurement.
{"formula": "PaI4", "space_group": "C2/c", "property": "orbital make-up of the electronic states", "method": {"name": "r²SCAN+rVV10, with Löwdin's projections of the states", "program": "our DFT code", "known_error": "In our tests on 61 crystals, our DFT code and VASP agreed within 0.05 eV on a centre and 1 point on a share nine times in ten, but another choice of orbitals often changes a share by 10 to 60% of itself, and typically moves a centre by 0.1 eV, or by 0.3 for an early metal's d and 0.7 for a metal's p."}, "notes": ["Our DFT code projects the states on free atoms' orbitals, made orthogonal by Löwdin's method, and our own script averages over energy, so counts and shares are approximate.", "A shell's centre is the mean energy of the middle 80% of its filled states, over all its element's atoms, and its marks are the means around their 10% and 90% points. Its count includes its share of the bonds, so a formally empty shell has one too.", "Energies are from the valence-band top, and states are counted down to −12 eV, or −17 for Pa 6d and I 5p. A shell may have gaps between its marks, so its centre is a mean and needn't be a level. Weight in a distant band can pull a mark far out, and the centre too.", "In reality the 5f states of Pa are much changed by spin–orbit coupling and by correlation, which are left out, so their figures are only a rough guide.", "The shares of the highest filled and the lowest empty state are means over any states that are degenerate with them. Those within 0.3 eV can differ, since a flatter band nearby can outweigh that state.", "The rest of the states lies in shells that aren't named, such as most elements' outer s, or in no orbital, as between the atoms. Most metals' empty p shells aren't projected on, so their neighbours' counts and shares take in part of that weight.", "The d shell of Pa is wide enough to take in part of the neighbours' states, so its weight in the filled states can be too high.", "These states are calculated without spin–orbit coupling, which would split I 5p.", "The remaining notes are on the crystal's structure and ground state.", "Few compounds of Pa have been made, so a missing competing phase is likelier than usual.", "A partly filled 5f shell has several states in r²SCAN, and a calculation can end in one that is up to 0.1 eV per atom above the lowest, with another gap and another ranking of the magnetic orders.", "r²SCAN puts the filled 5f levels of protactinium too high and the empty ones too low, so the real gap may be much wider than r²SCAN's, as it was by 1.5 to 2 eV in our tests of three dioxides.", "With spin–orbit coupling a gap in r²SCAN+rVV10 is usually too narrow, so it needn't be nearer the real one than the gap without.", "r²SCAN+rVV10 can choose the wrong magnetic order, or give one to a crystal that really has none."], "caution": "The crystal's structure or ground state is in some doubt; see the notes after the results.", "structure": {"cell": {"a": 14.032, "b": 8.509, "c": 7.542, "beta": 90.16}, "sites": [["Pa", "4e", 0, 0.1552, 0.25], ["I", "8f", 0.1229, 0.1205, 0.9139], ["I", "8f", 0.1321, 0.3798, 0.4041]], "relaxed_in": "r²SCAN+rVV10", "starting_structure": "a guess, made by putting other elements into another crystal's structure, and relaxing or resizing it with learned potentials"}, "values": {"filled_shells": {"Pa 6d": {"electrons_per_atom": 2.4, "centre_eV": null, "lower_mark_eV": null, "upper_mark_eV": -2.0}, "Pa 5f": {"electrons_per_atom": 1.8, "centre_eV": -0.84, "lower_mark_eV": -2.6, "upper_mark_eV": 0.0}, "I 5p": {"electrons_per_atom": 5.1, "centre_eV": -2.58, "lower_mark_eV": -3.9, "upper_mark_eV": -1.5}}, "shares_within_0.3_eV_of_the_valence_band_top_percent": {"Pa 5f": 99, "I 5p": 1}, "shares_within_0.3_eV_of_the_conduction_band_bottom_percent": {"Pa 5f": 85, "I 5p": 7, "Pa 6d": 5, "the rest": 2}, "shares_of_the_highest_filled_state_percent": {"Pa 5f": 99, "I 5p": 1}, "shares_of_the_lowest_empty_state_percent": {"Pa 5f": 83, "Pa 6d": 11, "I 5p": 4, "the rest": 2}}, "ground_state": {"method": "r²SCAN+rVV10", "program": "our DFT code", "energy_above_hull_meV_per_atom": 14, "magnetic_order": "antiferromagnetic"}, "notes_on_the_results": {"notes": ["Part of Pa 6d lies far down, among the s bands, which pull its lower mark down to −12.7 eV, and can pull its centre too, which comes out at −4.14 eV, so neither is given as a value.", "The remaining notes are on the crystal's structure and ground state.", "The crystal lies 14 meV per atom above another structure of this formula, one built by analogy with a form of ThI₄, in space group P2_1/c.", "The ground state's moments on protactinium are the spins alone, without the orbital moments that spin–orbit coupling brings. The real moments on protactinium, and their order, may be quite different, or they may vanish."]}, "run_times": {"this_property": ["Our DFT code, r²SCAN+rVV10 single point with density of states (10 atoms, 4×4×4 k-mesh, 8×8×8 k-mesh for the density of states, spin-polarised): 2.5 min on 16 vCPUs (AMD EPYC)."]}}